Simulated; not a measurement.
{"formula": "Pb3Zr2TiO9", "space_group": "Cm", "property": "electronic permittivity and Born charges", "method": {"name": "HSE06 perturbation theory, with the ions held, on the structure from r²SCAN", "program": "dft", "known_error": "In our tests of HSE06 on 19 crystals without moments, the electronic permittivity was typically 2% from the measured one, and at worst 35% too low."}, "notes": ["Those differ slightly, which adds to the error of any difference between the runs, and can by itself fail a check.", "The indices and the reflectance, at normal incidence, hold well below the gap and above the vibrations, and the polarisability is by Clausius and Mossotti's relation. A single permittivity is a mean over directions, and the single index and the reflectance follow from the mean electronic permittivity. The principal indices are listed lowest first, and the birefringence is their spread.", "Tensors have x along a and y in the plane of a and b, and a Born tensor is that of the atom at its site's listed position, with a row for each direction of the field. An element's sites are numbered in the structure's order.", "The structure's stability wasn't tested in HSE06.", "The values leave out spin–orbit coupling.", "The remaining notes are on the crystal's structure and ground state.", "In a wide-gap oxide of Ti, V, Nb, Ta, Mo or W, the gap in r²SCAN is typically 0 to 15% below the measured edge of absorption, by our tests.", "With spin–orbit coupling a gap in r²SCAN is usually too narrow, so it needn't be nearer the real one than the gap without."], "caution": "Some of these results are doubtful; see the notes after them.", "values": {"electronic_permittivity": 5.29, "refractive_index": 2.3, "principal_refractive_indices": [2.242, 2.319, 2.335], "birefringence": 0.093, "reflectance_below_the_gap": 0.155, "electronic_polarisability_Å3_per_formula_unit": 29.8, "electronic_permittivity_tensor": [[5.07, 0, 0.11], [0, 5.45, 0], [0.11, 0, 5.34]], "born_charges_e": [{"site": "Pb1", "mean": 3.41, "tensor": [[3.33, 0, 0.19], [0, 3.55, 0], [0.03, 0, 3.35]]}, {"site": "Pb2", "mean": 3.38, "tensor": [[3.26, 0, 0.01], [0, 3.28, 0], [-0.04, 0, 3.61]]}, {"site": "Pb3", "mean": 3.41, "tensor": [[3.29, 0, -0.15], [0, 3.42, 0], [0.04, 0, 3.52]]}, {"site": "Zr1", "mean": 5.77, "tensor": [[5.6, 0, 0.16], [0, 5.93, 0], [0.21, 0, 5.79]]}, {"site": "Zr2", "mean": 5.78, "tensor": [[5.63, 0, 0.34], [0, 5.93, 0], [0.19, 0, 5.77]]}, {"site": "Ti", "mean": 5.22, "tensor": [[4.27, 0, 0.3], [0, 6.06, 0], [0.46, 0, 5.33]]}, {"site": "O1", "mean": -3.01, "tensor": [[-2.57, 0, 0.03], [0, -1.95, 0], [-0.05, 0, -4.52]]}, {"site": "O2", "mean": -2.97, "tensor": [[-2.52, 0, -0.58], [0, -1.86, 0], [-0.53, 0, -4.53]]}, {"site": "O3", "mean": -3.04, "tensor": [[-2.56, 0, -0.25], [0, -2.04, 0], [-0.24, 0, -4.5]]}, {"site": "O4", "mean": -2.89, "tensor": [[-2.56, 0.89, -0.02], [1.16, -4.05, 0.35], [-0.1, 0.38, -2.05]]}, {"site": "O5", "mean": -3.04, "tensor": [[-3.14, 1.15, -0.01], [1.12, -3.56, 0.3], [0.05, 0.29, -2.43]]}, {"site": "O6", "mean": -3.05, "tensor": [[-3.16, 1.15, 0.01], [1.13, -3.55, 0.28], [0.02, 0.27, -2.43]]}]}, "structure": {"cell": {"a": 5.96, "b": 5.84, "c": 12.179, "beta": 90.65}, "sites": [["Pb", "2a", 0, 0, 0], ["Pb", "2a", 0.0036, 0, 0.3425], ["Pb", "2a", 0.0024, 0, 0.6864], ["Zr", "2a", 0.4472, 0, 0.1843], ["Zr", "2a", 0.4486, 0, 0.5276], ["Ti", "2a", 0.4715, 0, 0.8564], ["O", "2a", 0.3997, 0, 0.0159], ["O", "2a", 0.403, 0, 0.7053], ["O", "2a", 0.4046, 0, 0.3602], ["O", "4b", 0.1586, 0.2517, 0.8633], ["O", "4b", 0.1656, 0.2363, 0.1965], ["O", "4b", 0.1679, 0.2369, 0.5393]], "relaxed_in": "r²SCAN", "starting_structure": "a calculated one from the Materials Project"}, "ground_state": {"method": "r²SCAN", "program": "dft", "energy_above_hull_meV_per_atom": 32, "magnetic_order": "none"}, "notes_on_the_results": {"notes": ["The field's k-mesh was a little too coarse. So HSE06's response is corrected by two thirds of the change that r²SCAN shows from that mesh to a converged one, since HSE06's electronic permittivity changed by about that share in our tests. Uncorrected, the mean electronic permittivity is 5.20."]}, "run_times": {"this_property": ["HSE06 single point (15 atoms, 16 k-points): 17 s on 16 vCPUs (AMD EPYC).", "HSE06 DFPT permittivity and Born charges with their ground state (15 atoms, 16 k-points): 6.3 min on 16 vCPUs (AMD EPYC).", "r²SCAN DFPT permittivity and Born charges with their ground state (15 atoms, 16 k-points): 31 s on 16 vCPUs (AMD EPYC).", "r²SCAN DFPT permittivity and Born charges with their ground state (15 atoms, 50 k-points, further k-points of its own for the field's response): 29 s on 16 vCPUs (AMD EPYC).", "Together these used 2.0 vCPU-hours."]}}